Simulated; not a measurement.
{"material": "amorphous Ti₆₀Ta₃₅Al₅ oxide", "family": "amorphous high-κ oxides", "design": {"base": "Ti", "second": "Ta", "second_percent": 35, "third": "Al", "third_percent": 5, "fourth": null, "fourth_percent": 0, "nitrogen": 0}, "nominal_atomic_percent": {"Al": 1.59, "O": 68.25, "Ta": 11.11, "Ti": 19.05}, "method": "One cell of this glass, which learned potentials quenched from the melt and DFT then relaxed. One cell's values scatter about the glass's. Springs kept the hot anions from pairing. So fast a quench leaves more disorder than a real glass has, and the composition may really crystallise or unmix. VASP then calculated the cells in r²SCAN+rVV10 at one k-point, without spin. A cell counts as relaxed if no force is over 0.15 eV/Å. A learned potential proposes how the ions follow a strain or a field, and directions in which it slides are pinned. That can leave one cell's modulus a fifth too high. The moduli are Voigt's averages, an upper bound. Neighbours are counted within 1.32 times the cation's usual distance to its three nearest anions, and their means are over the cations. The mean bond length averages each kind of bond's median. The formation energy is from the elements' crystals and molecules, whose runs had their own cutoff and k-meshes, with no correction. The electrons' responses are plain r²SCAN's. The spectrum is of independent electrons on a finer mesh, with the empty bands raised by HSE06's shift. Tauc's line is fitted where α is 30,000 to 200,000 per cm, and no gap is given where it ends well below the cells' lowest transitions. The index is at 633 nm, from ε∞ in a finite field, with that spectrum's dispersion.", "check_against_measurements": {"summary": "Against measurements on dense films and bulk glasses of oxides and oxynitrides, this method's mean error, and its root-mean-square error in a change, were: density 1% low and 5% (45 cases); Young's modulus 18% low and 21% (29 cases); index 1% high and 3% (34 cases); dielectric constant κ 3% low and 37% (76 cases); Tauc gap 13% low and 23% (31 cases, and 1 with no value). Over amorphous materials of all sorts, they were 1% high and 2% for 50 bond lengths, and 1% high and 13% for 53 coordination numbers. No formation energy or thermal conductivity was compared.", "properties": {"density": {"bar": "met", "least_change_taken_as_resolved": "12%"}, "Young's modulus": {"bar": "missed, with an error in a change of 21% (23% among films), against a bar of 11% and 64% for predicting no change", "least_change_taken_as_resolved": "26%"}, "refractive index": {"bar": "missed, with an error in a change of 4.1% among films, against a bar of 3.5% and 19% for predicting no change", "least_change_taken_as_resolved": "7%"}, "dielectric constant κ": {"bar": "missed, with an error in a change of 37% (45% among films), against a bar of 15% and 90% for predicting no change", "least_change_taken_as_resolved": "57%"}, "Tauc gap": {"bar": "missed, with an error in a change of 23%, against a bar of 9% and 39% for predicting no change", "least_change_taken_as_resolved": "26%"}, "mean bond length": {"bar": "missed, with an error in a change of 2.7% among films, against a bar of 2% and 22% for predicting no change", "least_change_taken_as_resolved": "4%"}, "mean coordination number": {"bar": "missed, with an error in a change of 13% (15% among films), against a bar of 10% and 69% for predicting no change", "least_change_taken_as_resolved": "17%"}}}, "atoms_in_the_cell": {"Al": 2, "O": 71, "Ta": 12, "Ti": 19}, "density_g_per_cm3": 5.377, "youngs_modulus_gpa": 89.675, "mean_coordination": 5.455, "mean_bond_length_angstrom": 1.933, "formation_energy_ev_per_atom": -3.157, "static_dielectric_constant": 20.652, "refractive_index": 2.201, "tauc_gap_ev": 4.179, "bulk_modulus_gpa": 73.026, "shear_modulus_gpa": 34.615, "electronic_dielectric_constant": 4.605, "hse06_gap_between_levels_at_gamma_ev": 4.238, "failures": [], "structure_from_the_learned_potential": {"cubic_cell_side_angstrom": 10.987, "positions_angstrom": {"Al": [[9.921, 4.079, 1.642], [6.055, 10.816, 1.109]], "O": [[7.15, 9.882, 0.098], [8.2, 2.059, 9.927], [5.823, 5.466, 10.804], [10.04, 8.479, 6.69], [8.244, 3.486, 1.396], [10.44, 2.435, 0.952], [1.544, 1.738, 2.401], [10.001, 4.045, 8.978], [2.863, 5.007, 7.185], [0.81, 9.128, 4.726], [1.564, 8.598, 9.891], [1.19, 6.239, 4.353], [6.354, 7.763, 9.544], [8.334, 10.215, 3.469], [8.167, 10.368, 7.61], [4.227, 8.273, 5.658], [9.12, 8.652, 9.134], [5.684, 2.306, 3.459], [2.218, 2.063, 7.248], [9.672, 8.17, 0.777], [2.52, 10.304, 6.56], [1.851, 0.982, 10.587], [6.214, 1.078, 8.607], [7.86, 6.211, 7.391], [1.514, 3.728, 9.494], [3.715, 6.496, 1.465], [1.246, 7.104, 1.763], [7.6, 4.987, 4.736], [4.35, 3.085, 8.942], [3.741, 5.701, 4.721], [3.382, 10.133, 8.929], [10.545, 5.341, 0.493], [3.992, 8.617, 10.903], [6.254, 10.018, 5.185], [4.842, 1.049, 6.417], [5.61, 9.435, 7.696], [1.903, 7.721, 6.551], [5.709, 10.485, 2.78], [0.13, 2.57, 4.954], [3.672, 7.575, 8.251], [0.473, 10.2, 8.153], [7.807, 7.786, 4.805], [7.047, 3.916, 8.502], [5.709, 4.67, 2.571], [5.757, 2.79, 0.334], [8.402, 6.378, 9.796], [1.986, 6.118, 10.355], [9.963, 0.14, 0.253], [7.137, 7.281, 1.113], [5.35, 3.839, 5.734], [3.13, 10.954, 4.238], [3.076, 2.624, 4.732], [8.456, 3.45, 6.495], [5.853, 6.517, 5.806], [2.993, 8.051, 3.42], [2.938, 4.274, 2.934], [10.86, 10.69, 2.678], [1.904, 10.053, 1.164], [7.271, 1.103, 1.65], [10.088, 7.806, 3.551], [7.402, 1.1, 5.702], [5.636, 7.477, 3.156], [10.011, 6.131, 5.821], [9.196, 5.66, 2.576], [0.003, 6.429, 8.534], [8.581, 1.909, 3.768], [9.754, 1.477, 7.442], [10.009, 0.022, 5.424], [0.216, 4.138, 2.838], [4.629, 0.289, 0.248], [5.36, 5.587, 7.857]], "Ta": [[9.414, 2.005, 5.43], [0.708, 0.626, 1.062], [6.464, 10.957, 7.065], [6.978, 0.45, 3.831], [6.785, 4.754, 6.493], [3.13, 1.053, 5.943], [8.838, 6.325, 4.355], [2.729, 9.251, 4.829], [8.026, 8.281, 10.741], [5.564, 6.294, 1.606], [4.018, 6.424, 6.617], [9.394, 7.176, 8.007]], "Ti": [[2.74, 3.501, 8.233], [2.362, 7.585, 0.267], [0.463, 5.153, 9.858], [6.567, 3.01, 1.885], [2.629, 6.236, 3.246], [3.073, 10.565, 10.78], [10.435, 6.933, 1.776], [4.424, 3.745, 4.064], [1.424, 3.09, 3.527], [4.734, 8.686, 9.135], [6.676, 5.915, 9.295], [0.441, 7.42, 5.496], [5.982, 8.14, 4.761], [10.081, 9.791, 3.87], [8.886, 2.921, 8.381], [1.935, 9.139, 8.198], [8.863, 1.545, 0.54], [9.927, 10.488, 7.247], [5.969, 2.613, 9.499]]}}, "structure_relaxed_by_dft": {"cubic_cell_side_angstrom": 10.967, "positions_angstrom": {"Al": [[9.895, 4.075, 1.641], [6.036, 10.789, 1.096]], "O": [[7.131, 9.873, 0.077], [8.185, 2.058, 9.913], [5.837, 5.415, 10.794], [10.031, 8.484, 6.675], [8.223, 3.485, 1.391], [10.42, 2.421, 0.967], [1.559, 1.743, 2.397], [9.973, 4.056, 8.955], [2.836, 5.001, 7.174], [0.811, 9.103, 4.721], [1.58, 8.584, 9.877], [1.177, 6.243, 4.345], [6.35, 7.737, 9.524], [8.317, 10.201, 3.46], [8.138, 10.352, 7.595], [4.21, 8.241, 5.652], [9.108, 8.645, 9.093], [5.681, 2.281, 3.465], [2.174, 2.062, 7.231], [9.665, 8.159, 0.767], [2.528, 10.278, 6.545], [1.832, 0.981, 10.549], [6.19, 1.072, 8.603], [7.83, 6.187, 7.386], [1.512, 3.71, 9.493], [3.721, 6.479, 1.458], [1.244, 7.089, 1.76], [7.593, 4.99, 4.733], [4.339, 3.099, 8.922], [3.725, 5.686, 4.709], [3.381, 10.121, 8.909], [10.519, 5.331, 0.489], [4.0, 8.604, 10.887], [6.21, 10.018, 5.172], [4.825, 1.07, 6.411], [5.605, 9.394, 7.66], [1.909, 7.708, 6.558], [5.695, 10.436, 2.763], [0.135, 2.563, 4.936], [3.687, 7.559, 8.24], [0.487, 10.206, 8.154], [7.801, 7.803, 4.817], [7.032, 3.891, 8.491], [5.699, 4.647, 2.581], [5.724, 2.774, 0.352], [8.416, 6.368, 9.769], [1.988, 6.104, 10.353], [9.941, 0.132, 0.245], [7.135, 7.269, 1.098], [5.33, 3.831, 5.73], [3.121, 10.948, 4.223], [3.07, 2.637, 4.72], [8.436, 3.435, 6.481], [5.841, 6.495, 5.799], [2.999, 8.036, 3.394], [2.94, 4.274, 2.909], [10.837, 10.679, 2.682], [1.904, 10.04, 1.164], [7.25, 1.09, 1.645], [10.059, 7.79, 3.538], [7.4, 1.092, 5.691], [5.642, 7.427, 3.17], [9.975, 6.135, 5.854], [9.172, 5.643, 2.575], [0.036, 6.429, 8.511], [8.555, 1.918, 3.75], [9.741, 1.475, 7.435], [9.98, 0.014, 5.425], [0.232, 4.163, 2.817], [4.625, 0.301, 0.222], [5.35, 5.566, 7.859]], "Ta": [[9.396, 1.988, 5.415], [0.702, 0.635, 1.065], [6.437, 10.946, 7.046], [6.943, 0.46, 3.814], [6.779, 4.726, 6.491], [3.107, 1.061, 5.932], [8.826, 6.333, 4.353], [2.73, 9.233, 4.801], [8.027, 8.277, 10.702], [5.569, 6.27, 1.6], [4.02, 6.413, 6.618], [9.385, 7.141, 7.978]], "Ti": [[2.72, 3.497, 8.21], [2.375, 7.58, 0.273], [0.473, 5.147, 9.834], [6.555, 3.001, 1.891], [2.623, 6.21, 3.231], [3.062, 10.559, 10.754], [10.415, 6.909, 1.762], [4.417, 3.748, 4.057], [1.419, 3.098, 3.519], [4.74, 8.685, 9.119], [6.677, 5.891, 9.283], [0.445, 7.403, 5.512], [5.978, 8.128, 4.765], [10.048, 9.768, 3.866], [8.875, 2.906, 8.368], [1.933, 9.132, 8.175], [8.844, 1.531, 0.543], [9.903, 10.458, 7.254], [5.94, 2.61, 9.495]]}}, "run_times": ["melt and quench on the learned potential PET-MAD-S 1.6 (with VASP's single points, to correct its pressure), 6 runs (97 to 104 atoms): 6,521 to 12,531 s each on 4 vCPUs (AMD EPYC).", "r²SCAN+rVV10 relaxation in VASP, 6 runs (97 to 104 atoms): 453 to 2,421 s each on 16 vCPUs (AMD EPYC, Intel Xeon).", "r²SCAN response to a field in VASP, 4 runs (97 to 104 atoms): 1,641 to 2,781 s each on 16 vCPUs (AMD EPYC).", "r²SCAN+rVV10 force constants in VASP, 4 runs (97 to 104 atoms): 668 to 816 s each on 16 vCPUs (AMD EPYC, Intel Xeon).", "r²SCAN+rVV10 elastic constants in VASP, 6 runs (97 to 104 atoms): 1,071 to 1,735 s each on 16 vCPUs (AMD EPYC, Intel Xeon).", "HSE06 levels in VASP, 4 runs (97 to 104 atoms): 276 to 391 s each on 16 vCPUs (AMD EPYC).", "r²SCAN optical spectrum in VASP, 4 runs (97 to 104 atoms): 768 to 981 s each on 16 vCPUs (AMD EPYC)."]}